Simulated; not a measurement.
{"formula": "V3Si", "space_group": "Pm-3n", "property": "relaxed structure and ground state", "method": {"name": "r²SCAN+rVV10", "program": "dft", "in_general": "The crystal is relaxed with density functional theory in a plane-wave PAW code, using r²SCAN+rVV10, with spin. That is r²SCAN, a meta-GGA functional, with the nonlocal rVV10 term for dispersion forces. DFT starts from a learned potential's guess (PET-MAD or PET-OMat) where that lies near the starting structure, and from the starting structure too where the guess goes far. A few collinear magnetic orders are tried wherever a moment survives, and the relaxation keeps the starting symmetry unless such an order lowers it. All this is at 0 K, for perfectly ordered crystals, without zero-point energy, spin–orbit coupling or a Hubbard U.", "caveats": ["In our tests, without rVV10, r²SCAN made most magnetic metals' net moments too large, a few by over half. A weak moment can be several times too large, and even a large one may not be real."]}, "notes": ["In our tests, without rVV10, r²SCAN made most magnetic metals' net moments too large, a few by over half. A weak moment can be several times too large, and even a large one may not be real."], "caution": "Some of these results are doubtful; see the notes after them.", "values": {"volume_Å3_per_atom": 12.71, "density_g_per_cm3": 5.91, "formation_energy_eV_per_atom": -0.52, "cohesive_energy_eV_per_atom": 5.42, "band_gap_eV": 0.0, "magnetic_order": "ferromagnetic", "net_spin_moment_μB_per_formula_unit": 0.74, "largest_atomic_spin_moment_μB": 0.18}, "structure": {"cell": {"a": 4.668}, "sites": [["V", "6c", 0.25, 0, 0.5], ["Si", "2a", 0, 0, 0]], "relaxed_in": "r²SCAN+rVV10", "starting_structure": "a measured one from the Crystallography Open Database", "before_relaxation": {"space_group": "Pm-3n", "cell": {"a": 4.732}, "sites": [["V", "6c", 0.25, 0, 0.5], ["Si", "2a", 0, 0, 0]]}}, "measured": ["Measured at an unlisted temperature: a = 4.732 Å (Kitchingman et al., Journal of Applied Crystallography 12, 473, 1979; COD 2300555). The relaxed volume is 4.0% smaller."], "notes_on_the_results": {"notes": ["Relaxed V₃Si: space group Pm-3n, 8 atoms in the primitive cell, 12.71 Å³ per atom, 5.91 g/cm³", "Neighbours: V has 10 V (2 at 2.33 and 8 at 2.86 Å) and 4 Si at 2.61 Å. Si has 12 V at 2.61 Å [icosahedron].", "Formation energy: −0.520 eV per atom, from bcc V (space group Im-3m) and Si (space group Fd-3m).", "Cohesive energy: 5.42 eV per atom, from free atoms. The elements' own are V 4.93, Si 4.82. The calculated values leave out spin–orbit coupling, which lowers the cohesive energy of this crystal by 0.03 eV per atom, to 5.39. That estimate has only the changes in the elements' own cohesive energies.", "Magnetism: undecided, since the lowest states are too close to rank with confidence. One has no moments, and the results here are for another, which is ferromagnetic, with a net moment of 0.74 μB per formula unit (μ₀M = 0.170 T). The moments within atomic spheres, whose radii are about 0.4 of each atom's shortest bond and so grow with it, are V 0.18 μB. DFT often gives a metal weak moments that the real one lacks, so these may not be real.", "This is the lowest state found from ten collinear starts. On the structure relaxed from parallel spins, rougher runs with fewer k-points give the states these energies in meV per V: parallel, 0; no moments, +3.8. With the full k-points, and relaxed only where that promised a gain, the best other state lies 3.7 meV per V higher.", "Band gap (r²SCAN+rVV10): none, so it is a metal. The density of states at the Fermi level, averaged over about 0.1 eV, is 1.21 per eV per atom. Its spin polarisation is 32%, in favour of the minority spin."]}, "run_times": {"this_calculation": ["r²SCAN+rVV10 single point, 9 runs (8 atoms): from 5 s (500 k-points, light settings) to 64 s (500 k-points, spin-polarised, light settings) on 4 vCPUs, summing to 4.0 min.", "r²SCAN+rVV10 single point, 5 runs (spin-polarised, light settings): from 18 s to 2.2 min (both of those: 16 atoms, 250 k-points) on 16 vCPUs, summing to 4.4 min.", "r²SCAN+rVV10 relaxation (8 atoms, 500 k-points, spin-polarised, 3 steps): 9 s on 16 vCPUs (AMD EPYC).", "r²SCAN+rVV10 single point with band energies, 2 runs (8 atoms, 864 k-points, bands at 85 k-points, spin-polarised): 9 to 12 s each on 16 vCPUs (AMD EPYC).", "Together these used 95 vCPU-minutes."]}}